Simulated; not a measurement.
{"formula": "GdPt2Si2", "space_group": "P4/nmm", "property": "Raman spectrum", "method": {"name": "harmonic modes at Γ, from force constants by displacements in r²SCAN", "program": "The DFT code, with our own scripts for the modes and their symmetries", "known_error": "In our tests on 8 metals, half of 23 measured Raman lines were met within 2.1%, but three were 13 to 15% off."}, "notes": ["Only a few kinds of bond are examined in naming a mode's motion, so it may also stretch others.", "The lines' areas aren't calculated.", "The magnetic order has less symmetry than the atoms, and the modes are averaged over its domains, so any splitting that it causes is left out.", "Scattering by magnons is left out.", "The k-points can move a metal's low modes far: in our tests a denser mesh raised one by half in one metal, and made a large imaginary one real in another.", "The values leave out spin–orbit coupling.", "The remaining notes are on the crystal's structure and ground state.", "r²SCAN can choose the wrong magnetic order in a metal."], "caution": "Some of these results are doubtful; see the notes after them.", "values": {"lines_allowed_by_symmetry": 10, "strongest_line_cm-1": null, "strongest_line_percent_of_area": null, "strongest_line_efficiency_1e-9_per_cm_per_sr": null, "total_efficiency_1e-9_per_cm_per_sr": null, "lines": [{"frequency_cm-1": 73, "symmetry": "B1g", "kinetic_energy_and_motion": "Pt 100%"}, {"frequency_cm-1": 79, "symmetry": "Eg", "kinetic_energy_and_motion": "Pt 86%"}, {"frequency_cm-1": 91, "symmetry": "Eg", "kinetic_energy_and_motion": "Pt 55%, Gd 38%"}, {"frequency_cm-1": 95, "symmetry": "Eg", "kinetic_energy_and_motion": "Gd 57%, Pt 42%"}, {"frequency_cm-1": 102, "symmetry": "A1g", "kinetic_energy_and_motion": "Gd 99%"}, {"frequency_cm-1": 142, "symmetry": "A1g", "kinetic_energy_and_motion": "Pt 96%"}, {"frequency_cm-1": 290, "symmetry": "B1g", "kinetic_energy_and_motion": "Si 100%; stretches Pt–Si"}, {"frequency_cm-1": 296, "symmetry": "Eg", "kinetic_energy_and_motion": "Si 93%; stretches Pt–Si"}, {"frequency_cm-1": 347, "symmetry": "Eg", "kinetic_energy_and_motion": "Si 90%; stretches Pt–Si"}, {"frequency_cm-1": 387, "symmetry": "A1g", "kinetic_energy_and_motion": "Si 97%; stretches Pt–Si"}], "optical_modes_by_where_symmetry_allows_them": {"Raman": "3A1g + 2B1g + 5Eg", "infrared": "4A2u + 4Eu"}}, "structure": {"origin_choice": 2, "cell": {"a": 4.199, "c": 9.826}, "sites": [["Gd", "2c", 0.25, 0.25, 0.2543], ["Pt", "2a", 0.75, 0.25, 0], ["Pt", "2c", 0.25, 0.25, 0.6232], ["Si", "2b", 0.75, 0.25, 0.5], ["Si", "2c", 0.25, 0.25, 0.8672]], "relaxed_in": "r²SCAN", "starting_structure": "a measured one from the Crystallography Open Database"}, "ground_state": {"method": "r²SCAN", "program": "dft", "energy_above_hull_meV_per_atom": 0, "magnetic_order": "antiferromagnetic", "kind_of_order_is_decided_in_this_method": false}, "notes_on_the_results": {"notes": ["In r²SCAN the crystal has no gap, so any laser would be in resonance.", "A separate calculation of its harmonic spectrum, by frozen waves, found no imaginary mode at its own wavevectors.", "The remaining notes are on the crystal's structure and ground state.", "The magnetic order is undecided, since the lowest states are too close to rank with confidence."]}, "run_times": {"this_property": ["r²SCAN finite-difference Γ-point phonons with their ground state (20 atoms, 294 k-points, spin-polarised): 68 min on 16 vCPUs (Intel Xeon)."]}}